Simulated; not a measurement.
{"series": "Capture at the (-1/-2) level of Al_Si in 4H-SiC, alone and with a neighbouring defect", "what_changes": "the neighbour", "about": "These values are gathered from the members' own records, and the series may have further members that aren't given here. A pair of members is compared in the methods that have both. The methods disagree on it if two put it in opposite orders, each by more than any stated margin, and it's otherwise too close to tell if one is within that margin. Signs are counted likewise. A percentage is null where the mean size is within the margin. Agreement between methods doesn't show that they're right.", "quantities": [{"quantity": "the level above the valence band, in eV", "methods_and_checks": ["DFT, in supercells of 120 to 224 sites, with the screened hybrid HSE06, r²SCAN with 1/ε∞ of exact exchange (DD-r²SCAN), the middle-range hybrid HISS and plain r²SCAN. Each has its own band edges and its own curves, along the line between the two charges' minima. A small v is a vacancy. HSE06's levels passed their lab check, missing 55 measured ones, mostly in Si, Ge and GaN, by 0.13 eV on average (10% of the gap), while HISS's and r²SCAN's failed it. HSE06's differences within a host missed by 0.14 eV, nearly their own mean size, its only three in oxides were about 0.4 eV too shallow, and no gate oxide or silicon nitride was checked."], "members": [{"member": "Al_Si–v_C", "note": "It lies on the hexagonal site of Si and the quasi-cubic site of C. Its own record has further notes.", "DD-r²SCAN": 3.11, "HISS": 3.41, "r²SCAN": 2.56}, {"member": "Al_Si–v_Si", "note": "It lies on the hexagonal site of Si and the quasi-cubic site of Si. Its own record has further notes. The search for starts, in HSE06 or r²SCAN, met a state well under its own lowest Al_Si–v_Si(-1), at this charge or another, in which the host had rearranged further or another defect had formed. That state wasn't taken as a start.", "r²SCAN": 1.3}, {"member": "Al_Si–H_i", "note": "It lies on the quasi-cubic site of Si. -1 is never the stable charge. Its own record has further notes.", "DD-r²SCAN": 1.75, "HISS": 1.91, "r²SCAN": 1.23}, {"member": "Al_Si–B_C", "note": "It lies on the hexagonal site of Si and the quasi-cubic site of C. Its own record has further notes.", "DD-r²SCAN": 2.13, "HISS": 2.31}, {"member": "Al_Si–B_Si", "note": "It lies on the hexagonal site of Si and the quasi-cubic site of Si. Its own record has further notes.", "DD-r²SCAN": 1.22, "HISS": 1.4, "r²SCAN": 0.71}, {"member": "Al_Si–F_i", "note": "It lies on the hexagonal site of Si. -1 is never the stable charge. Its own record has further notes.", "DD-r²SCAN": 1.28, "HISS": 1.43, "r²SCAN": 0.77}, {"member": "Al_Si–Mg_Si", "note": "It lies on the hexagonal site of Si and the quasi-cubic site of Si. Its own record has further notes.", "DD-r²SCAN": 1.17, "HISS": 1.27, "r²SCAN": 0.76}, {"member": "Al_Si–Al_Si", "note": "It lies on the hexagonal site of Si and the hexagonal site of Si. Its own record has further notes.", "DD-r²SCAN": 0.96, "HISS": 1.02, "r²SCAN": 0.6}, {"member": "Al_Si–Cl_C", "note": "It lies on the hexagonal site of C and the quasi-cubic site of Si. Its own record has further notes. It's outside the gap in r²SCAN.", "DD-r²SCAN": 3.29, "HISS": 3.51, "r²SCAN": 2.7}, {"member": "Al_Si–Sc_Si", "note": "It lies on the hexagonal site of Si and the quasi-cubic site of Si. Its own record has further notes.", "HISS": 1.44, "r²SCAN": 0.88}, {"member": "Al_Si–V_Si", "note": "It lies on the hexagonal site of Si and the quasi-cubic site of Si. Its own record has further notes.", "DD-r²SCAN": 2.64, "HISS": 2.59, "r²SCAN": 2.35}]}, {"quantity": "the mean of the two charges' relaxation energies, in eV", "methods_and_checks": ["DFT, in supercells of 120 to 224 sites, with the screened hybrid HSE06, r²SCAN with 1/ε∞ of exact exchange (DD-r²SCAN), the middle-range hybrid HISS and plain r²SCAN. Each has its own band edges and its own curves, along the line between the two charges' minima. A small v is a vacancy. These missed their lab check: 20 in HSE06, mostly in GaN, were too large by 0.17 eV on average (53% of their mean), as an offset and not a factor, though changes within a host were good to 28%."], "members": [{"member": "Al_Si–v_C", "note": "It lies on the hexagonal site of Si and the quasi-cubic site of C. Its own record has further notes.", "DD-r²SCAN": 0.57, "HISS": 0.63, "r²SCAN": 0.51}, {"member": "Al_Si–v_Si", "note": "It lies on the hexagonal site of Si and the quasi-cubic site of Si. Its own record has further notes.", "DD-r²SCAN": 0.24}, {"member": "Al_Si–H_i", "note": "It lies on the quasi-cubic site of Si. -1 is never the stable charge. Its own record has further notes.", "DD-r²SCAN": 0.76, "HISS": 0.87, "r²SCAN": 0.65}, {"member": "Al_Si–B_C", "note": "It lies on the hexagonal site of Si and the quasi-cubic site of C. Its own record has further notes.", "DD-r²SCAN": 0.46, "HISS": 0.5}, {"member": "Al_Si–B_Si", "note": "It lies on the hexagonal site of Si and the quasi-cubic site of Si. Its own record has further notes.", "HISS": 0.97, "r²SCAN": 0.6}, {"member": "Al_Si–F_i", "note": "It lies on the hexagonal site of Si. -1 is never the stable charge. Its own record has further notes. HSE06's, DD-r²SCAN's and r²SCAN's rest on an extended curve.", "DD-r²SCAN": 0.95, "HISS": 1.09, "r²SCAN": 0.79}, {"member": "Al_Si–Mg_Si", "note": "It lies on the hexagonal site of Si and the quasi-cubic site of Si. Its own record has further notes.", "DD-r²SCAN": 0.36, "HISS": 0.45, "r²SCAN": 0.23}, {"member": "Al_Si–Al_Si", "note": "It lies on the hexagonal site of Si and the hexagonal site of Si. Its own record has further notes.", "DD-r²SCAN": 0.34, "HISS": 0.45}, {"member": "Al_Si–Cl_C", "note": "It lies on the hexagonal site of C and the quasi-cubic site of Si. Its own record has further notes.", "DD-r²SCAN": 0.54, "HISS": 0.59, "r²SCAN": 0.46}, {"member": "Al_Si–Sc_Si", "note": "It lies on the hexagonal site of Si and the quasi-cubic site of Si. Its own record has further notes.", "DD-r²SCAN": 0.45, "HISS": 0.52, "r²SCAN": 0.34}, {"member": "Al_Si–V_Si", "note": "It lies on the hexagonal site of Si and the quasi-cubic site of Si. Its own record has further notes.", "HISS": 0.46, "r²SCAN": 0.34}]}, {"quantity": "the classical barrier to capturing an electron, in eV, where the level is in the gap and the curves give one under 2.5", "methods_and_checks": ["DFT, in supercells of 120 to 224 sites, with the screened hybrid HSE06, r²SCAN with 1/ε∞ of exact exchange (DD-r²SCAN), the middle-range hybrid HISS and plain r²SCAN. Each has its own band edges and its own curves, along the line between the two charges' minima. A small v is a vacancy. These missed their lab check: half of 16 in HSE06 were 0.12 to 2.3 eV where the measured activation energy is under 0.09, so a high one doesn't show that the real capture is slow."], "members": [{"member": "Al_Si–v_C", "note": "It lies on the hexagonal site of Si and the quasi-cubic site of C. Its own record has further notes.", "DD-r²SCAN": 0.02, "HISS": 0.05}, {"member": "Al_Si–v_Si", "note": "It lies on the hexagonal site of Si and the quasi-cubic site of Si. Its own record has further notes."}, {"member": "Al_Si–H_i", "note": "It lies on the quasi-cubic site of Si. -1 is never the stable charge. Its own record has further notes."}, {"member": "Al_Si–B_C", "note": "It lies on the hexagonal site of Si and the quasi-cubic site of C. Its own record has further notes."}, {"member": "Al_Si–B_Si", "note": "It lies on the hexagonal site of Si and the quasi-cubic site of Si. Its own record has further notes."}, {"member": "Al_Si–F_i", "note": "It lies on the hexagonal site of Si. -1 is never the stable charge. Its own record has further notes."}, {"member": "Al_Si–Mg_Si", "note": "It lies on the hexagonal site of Si and the quasi-cubic site of Si. Its own record has further notes. HSE06's, DD-r²SCAN's, HISS's and r²SCAN's rest on an extended curve."}, {"member": "Al_Si–Al_Si", "note": "It lies on the hexagonal site of Si and the hexagonal site of Si. Its own record has further notes."}, {"member": "Al_Si–Cl_C", "note": "It lies on the hexagonal site of C and the quasi-cubic site of Si. Its own record has further notes.", "DD-r²SCAN": 0.05, "HISS": 0.07}, {"member": "Al_Si–Sc_Si", "note": "It lies on the hexagonal site of Si and the quasi-cubic site of Si. Its own record has further notes."}, {"member": "Al_Si–V_Si", "note": "It lies on the hexagonal site of Si and the quasi-cubic site of Si. Its own record has further notes.", "r²SCAN": 0.01}]}, {"quantity": "the classical barrier to capturing a hole, in eV, where the level is in the gap and the curves give one under 2.5", "methods_and_checks": ["DFT, in supercells of 120 to 224 sites, with the screened hybrid HSE06, r²SCAN with 1/ε∞ of exact exchange (DD-r²SCAN), the middle-range hybrid HISS and plain r²SCAN. Each has its own band edges and its own curves, along the line between the two charges' minima. A small v is a vacancy. These missed their lab check: half of 16 in HSE06 were 0.12 to 2.3 eV where the measured activation energy is under 0.09, so a high one doesn't show that the real capture is slow."], "members": [{"member": "Al_Si–v_C", "note": "It lies on the hexagonal site of Si and the quasi-cubic site of C. Its own record has further notes. HSE06's is not found, as too few points count."}, {"member": "Al_Si–v_Si", "note": "It lies on the hexagonal site of Si and the quasi-cubic site of Si. Its own record has further notes. HSE06's is over 2.5."}, {"member": "Al_Si–H_i", "note": "It lies on the quasi-cubic site of Si. -1 is never the stable charge. Its own record has further notes. HSE06's, DD-r²SCAN's, HISS's and r²SCAN's rest on an extended curve."}, {"member": "Al_Si–B_C", "note": "It lies on the hexagonal site of Si and the quasi-cubic site of C. Its own record has further notes. HSE06's, DD-r²SCAN's, HISS's and r²SCAN's rest on an extended curve."}, {"member": "Al_Si–B_Si", "note": "It lies on the hexagonal site of Si and the quasi-cubic site of Si. Its own record has further notes. HSE06's is not found, as the level stops moving. In HSE06 the carrier moves to other atoms on the way to the valence band, and the curves follow it."}, {"member": "Al_Si–F_i", "note": "It lies on the hexagonal site of Si. -1 is never the stable charge. Its own record has further notes. HSE06's and DD-r²SCAN's rest on an extended curve."}, {"member": "Al_Si–Mg_Si", "note": "It lies on the hexagonal site of Si and the quasi-cubic site of Si. Its own record has further notes. HSE06's is 0.4 to 0.8, by where the extension begins. DD-r²SCAN's, HISS's and r²SCAN's rest on an extended curve. In HSE06 the range of the hole's barrier includes an extension from a point at which two orbitals seem to mix, which tends to be too high."}, {"member": "Al_Si–Al_Si", "note": "It lies on the hexagonal site of Si and the hexagonal site of Si. Its own record has further notes. HSE06's, DD-r²SCAN's, HISS's and r²SCAN's rest on an extended curve."}, {"member": "Al_Si–Cl_C", "note": "It lies on the hexagonal site of C and the quasi-cubic site of Si. Its own record has further notes. HSE06's is over 2.5."}, {"member": "Al_Si–Sc_Si", "note": "It lies on the hexagonal site of Si and the quasi-cubic site of Si. Its own record has further notes. HSE06's and DD-r²SCAN's rest on an extended curve."}, {"member": "Al_Si–V_Si", "note": "It lies on the hexagonal site of Si and the quasi-cubic site of Si. Its own record has further notes. HSE06's is over 2.5."}]}]}